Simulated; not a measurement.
{"material": "amorphous Ti₀.₆Al₀.₄O₁.₈ on SiGe", "family": "amorphous insulators on silicon, germanium and other cubic channels", "design": {"channel": "SiGe", "host": "Ti", "guest": "Al", "share": 0.4, "nitrogen": 0}, "what": "one periodic stack of amorphous Ti₀.₆Al₀.₄O₁.₈ and SiGe(001), with two interfaces", "formula": "Al18Ti27Ge44O97Si44", "method": "A stack is periodic, with two abrupt interfaces on SiGe(001), and has no native oxide, interlayer, hydrogen or fixed charge. The insulator has just enough extra anions to take the electrons of the faces' cut bonds. The channel is an unstrained, ordered cell of eight atoms, and not a random alloy. The insulator was melted and quenched between the faces by the learned potential PET-MAD, with every mass set to 25 u, under restraints that keep the channel whole, its back bonds free of anions, the anions apart and the film unpolarised. Then r²SCAN relaxed it for up to about eight steps at one k-point, with the channel's inner planes held, and lined up the two sides by the potentials at their atoms. The insulator's edges are medians over 6 cells of the glass alone, which PET-MAD quenched and r²SCAN relaxed. They are from PBE0 with 1/ε∞ of exact exchange, in one snapshot of PET-MAD's zero-point and 300 K vibrations. The channel's edges are HSE06's at r²SCAN's lattice, with the valence edge raised as spin–orbit coupling raises r²SCAN's. The code is our DFT code, but for the channel's lattice and spin–orbit shift and the glass's ε∞, which are VASP's.", "check_against_measurements": {"summary": "This method failed its check, against internal photoemission from one group on 12 channels and photoemission from seven groups on silicon. Between channels, a change in the insulator's conduction edge over the channel's valence edge was 0.68 eV off (root mean square), where 0.5 was allowed and predicting no change gives 0.70. A change of insulator was 0.69 eV off for electrons, against 0.64, and 0.87 for holes, against 0.92. Without silica, both were about twice as far off as predicting no change. Against internal photoemission, the conduction edges of insulators other than silica lay 0.5 eV too low on silicon, on average, and 0.5 eV too high on germanium. Barriers for holes were 0.7 eV too high on average, and Al₂O₃'s and HfO₂'s on silicon 0.9 to 2.3 eV too high. Nine of the alloy channels weren't compared, SiGe among them. The channel's gap, which the barrier for electrons subtracts, is unchecked, as are the density, the permittivity and the bonds.", "properties": {}}, "caveats": ["The potential feels no long-range field, and it sets where the ions near the interface end up, and so the interface's dipole. Melting eight pairs again in r²SCAN moved their mean barriers by up to 0.7 eV, and the standard errors leave that out.", "A stack has a gap if r²SCAN gives it over 0.3 eV at its one k-point. The others are averaged in, and the mean is unsound if they are the majority.", "By our own rule, a cell is partly crystallised if its cations' strongest Bragg peak is over half a perfect crystal's. Glassy ones have 0.15 to 0.4 of it, and some lie between.", "The hybrid's gaps of these glasses can miss those of real films by about 2 eV either way. Silica's is 9.9 eV against a measured 8.9 (Afanas'ev and Stesmans, 2000)."], "this_stack": {"electron_barrier_ev": 0.947, "hole_barrier_ev": 3.518, "r2scan_gap_at_one_k_point_ev": 0.873}, "mean_of_all_stacks": {"electron_barrier_ev": 0.784, "hole_barrier_ev": 3.682, "percent_with_a_gap": 80.0}, "partly_crystallised": false, "strongest_bragg_peak_of_the_cations": 0.238, "mean_atom_of_the_channel_faces": {"bonds_to_insulator_anions": 2.062, "bonds_to_insulator_cations": 0.062, "bonds_along_the_face": 0.0, "share_with_under_four_bonds": 0.0}, "largest_force_left_ev_angstrom": 0.116, "quench_ps": 13.8, "structure_from_learned_potential": {"lattice_angstrom": [[11.106, 0.0, 0.0], [0.0, 11.106, 0.0], [0.0, 0.0, 31.847]], "sites_fractional": [["Si", 0.0352, 0.0285, 0.4371], ["Ge", 0.2294, 0.2545, 0.4363], ["Si", 0.0105, 0.5038, 0.4354], ["Ge", 0.2335, 0.7089, 0.4373], ["Si", 0.536, 0.0219, 0.4402], ["Ge", 0.733, 0.2494, 0.4331], ["Si", 0.5299, 0.5232, 0.4384], ["Ge", 0.7409, 0.7398, 0.4304], ["Si", 0.1149, 0.3754, 0.3888], ["Ge", 0.3836, 0.1277, 0.3989], ["Si", 0.1283, 0.8753, 0.3967], ["Ge", 0.3874, 0.6209, 0.3921], ["Si", 0.6179, 0.3831, 0.3909], ["Ge", 0.8866, 0.1292, 0.3943], ["Si", 0.6195, 0.8813, 0.3915], ["Ge", 0.8793, 0.6167, 0.391], ["Si", 0.0002, 0.2486, 0.3471], ["Ge", 0.2528, 0.0021, 0.3523], ["Si", 0.0049, 0.7516, 0.3507], ["Ge", 0.2495, 0.5002, 0.3487], ["Si", 0.4991, 0.25, 0.3501], ["Ge", 0.7524, 0.0041, 0.35], ["Si", 0.5031, 0.752, 0.3485], ["Ge", 0.7466, 0.5004, 0.3476], ["Si", 0.1223, 0.125, 0.3051], ["Ge", 0.3778, 0.375, 0.3051], ["Si", 0.1223, 0.625, 0.3051], ["Ge", 0.3778, 0.875, 0.3051], ["Si", 0.6223, 0.125, 0.3051], ["Ge", 0.8778, 0.375, 0.3051], ["Si", 0.6223, 0.625, 0.3051], ["Ge", 0.8778, 0.875, 0.3051], ["Si", 0.0027, 0.0, 0.2616], ["Ge", 0.2472, 0.25, 0.2616], ["Si", 0.0027, 0.5, 0.2616], ["Ge", 0.2472, 0.75, 0.2616], ["Si", 0.5027, 0.0, 0.2616], ["Ge", 0.7472, 0.25, 0.2616], ["Si", 0.5027, 0.5, 0.2616], ["Ge", 0.7472, 0.75, 0.2616], ["Si", 0.1223, 0.375, 0.218], ["Ge", 0.3778, 0.125, 0.218], ["Si", 0.1223, 0.875, 0.218], ["Ge", 0.3778, 0.625, 0.218], ["Si", 0.6223, 0.375, 0.218], ["Ge", 0.8778, 0.125, 0.218], ["Si", 0.6223, 0.875, 0.218], ["Ge", 0.8778, 0.625, 0.218], ["Si", 0.0027, 0.25, 0.1744], ["Ge", 0.2472, 0.0, 0.1744], ["Si", 0.0027, 0.75, 0.1744], ["Ge", 0.2472, 0.5, 0.1744], ["Si", 0.5027, 0.25, 0.1744], ["Ge", 0.7472, 0.0, 0.1744], ["Si", 0.5027, 0.75, 0.1744], ["Ge", 0.7472, 0.5, 0.1744], ["Si", 0.1223, 0.125, 0.1308], ["Ge", 0.3778, 0.375, 0.1308], ["Si", 0.1223, 0.625, 0.1308], ["Ge", 0.3778, 0.875, 0.1308], ["Si", 0.6223, 0.125, 0.1308], ["Ge", 0.8778, 0.375, 0.1308], ["Si", 0.6223, 0.625, 0.1308], ["Ge", 0.8778, 0.875, 0.1308], ["Si", 0.0051, 0.9986, 0.0841], ["Ge", 0.2479, 0.2427, 0.0865], ["Si", 0.0004, 0.5004, 0.0881], ["Ge", 0.2426, 0.7555, 0.0885], ["Si", 0.5082, 0.0004, 0.084], ["Ge", 0.7417, 0.2537, 0.0859], ["Si", 0.5074, 0.5021, 0.0878], ["Ge", 0.7492, 0.7473, 0.0844], ["Si", 0.117, 0.3703, 0.0466], ["Ge", 0.3828, 0.129, 0.0398], ["Si", 0.1365, 0.8785, 0.0396], ["Ge", 0.3849, 0.6365, 0.0499], ["Si", 0.6213, 0.3843, 0.0403], ["Ge", 0.8752, 0.1317, 0.043], ["Si", 0.6295, 0.8734, 0.0385], ["Ge", 0.889, 0.6254, 0.0408], ["Si", 0.9796, 0.2739, 0.0001], ["Ge", 0.2917, 0.987, 0.9865], ["Si", 0.052, 0.714, 0.0004], ["Ge", 0.2534, 0.5035, 0.0132], ["Si", 0.4643, 0.2962, 0.9998], ["Ge", 0.7665, 0.0012, 0.9932], ["Si", 0.48, 0.7625, 0.9997], ["Ge", 0.7727, 0.4872, 0.9933], ["O", 0.3955, 0.2508, 0.8742], ["O", 0.5025, 0.8581, 0.8057], ["O", 0.9261, 0.7284, 0.8587], ["O", 0.8847, 0.3712, 0.9788], ["Al", 0.2932, 0.615, 0.5975], ["O", 0.2079, 0.109, 0.8721], ["O", 0.7824, 0.6517, 0.7819], ["Al", 0.8719, 0.321, 0.6251], ["O", 0.0626, 0.1184, 0.7889], ["O", 0.5188, 0.4298, 0.6836], ["O", 0.1959, 0.0712, 0.7207], ["O", 0.5346, 0.6009, 0.7877], ["Al", 0.5987, 0.9409, 0.5307], ["O", 0.0388, 0.9261, 0.8828], ["O", 0.4676, 0.1711, 0.6764], ["Al", 0.4055, 0.5104, 0.7873], ["Al", 0.2414, 0.9196, 0.7145], ["Ti", 0.3169, 0.4951, 0.5028], ["O", 0.5409, 0.6693, 0.9669], ["O", 0.8163, 0.3423, 0.8921], ["O", 0.0021, 0.0067, 0.5657], ["Ti", 0.2944, 0.1242, 0.6735], ["Ti", 0.2785, 0.5766, 0.867], ["O", 0.8674, 0.3554, 0.5706], ["O", 0.73, 0.5632, 0.5428], ["O", 0.6651, 0.691, 0.6231], ["Ti", 0.7113, 0.2852, 0.785], ["O", 0.9654, 0.446, 0.4789], ["Ti", 0.0804, 0.437, 0.8099], ["Ti", 0.5243, 0.0429, 0.8012], ["O", 0.2868, 0.652, 0.4869], ["Al", 0.8624, 0.6242, 0.7299], ["O", 0.5479, 0.0189, 0.7436], ["Ti", 0.9638, 0.3324, 0.9082], ["O", 0.9746, 0.1583, 0.8832], ["O", 0.0154, 0.2235, 0.7094], ["O", 0.7793, 0.9584, 0.8745], ["Ti", 0.0239, 0.0457, 0.9292], ["O", 0.6298, 0.3036, 0.7334], ["O", 0.4004, 0.7254, 0.6036], ["O", 0.829, 0.4497, 0.7373], ["Al", 0.9662, 0.8782, 0.7003], ["Ti", 0.145, 0.2221, 0.7452], ["Ti", 0.899, 0.0342, 0.5224], ["Al", 0.1732, 0.8499, 0.8669], ["Ti", 0.6933, 0.4236, 0.6919], ["Al", 0.6731, 0.5771, 0.8119], ["O", 0.8984, 0.9284, 0.8014], ["O", 0.5117, 0.2709, 0.953], ["O", 0.5581, 0.7971, 0.8937], ["O", 0.839, 0.7778, 0.7021], ["Al", 0.7061, 0.4517, 0.8822], ["O", 0.9126, 0.0171, 0.7204], ["Ti", 0.7619, 0.5672, 0.5985], ["Ti", 0.1673, 0.7234, 0.7698], ["O", 0.2452, 0.3585, 0.4795], ["Al", 0.8621, 0.1425, 0.6885], ["O", 0.0008, 0.3974, 0.6457], ["O", 0.7826, 0.7714, 0.482], ["O", 0.167, 0.6043, 0.6258], ["O", 0.7353, 0.4301, 0.6323], ["O", 0.7012, 0.6084, 0.8661], ["O", 0.7403, 0.3242, 0.4824], ["O", 0.3075, 0.4916, 0.9139], ["O", 0.7145, 0.5897, 0.6974], ["Ti", 0.9626, 0.3951, 0.7073], ["Ti", 0.3718, 0.078, 0.8872], ["O", 0.1094, 0.83, 0.7206], ["O", 0.0024, 0.6707, 0.7653], ["O", 0.1563, 0.9931, 0.9553], ["O", 0.9279, 0.191, 0.5091], ["O", 0.5191, 0.9573, 0.5784], ["Ti", 0.0091, 0.6598, 0.9072], ["O", 0.9998, 0.5032, 0.9137], ["Ti", 0.6794, 0.749, 0.6809], ["O", 0.9107, 0.6112, 0.6076], ["O", 0.5233, 0.0084, 0.8674], ["O", 0.3797, 0.851, 0.9787], ["Ti", 0.6519, 0.681, 0.9227], ["O", 0.0311, 0.2208, 0.9551], ["Al", 0.4469, 0.8324, 0.8577], ["O", 0.3808, 0.6874, 0.8516], ["O", 0.9135, 0.1584, 0.6328], ["O", 0.2031, 0.2825, 0.8027], ["Ti", 0.0976, 0.1806, 0.8432], ["Ti", 0.6549, 0.9405, 0.9064], ["Al", 0.6847, 0.6794, 0.511], ["O", 0.468, 0.4707, 0.4804], ["O", 0.0115, 0.9263, 0.6502], ["O", 0.3483, 0.9677, 0.6764], ["O", 0.6348, 0.127, 0.4446], ["O", 0.1524, 0.6104, 0.9874], ["O", 0.372, 0.0642, 0.9412], ["Ti", 0.4274, 0.3723, 0.9151], ["Ti", 0.5375, 0.8114, 0.6005], ["O", 0.0781, 0.3961, 0.7516], ["Ti", 0.8752, 0.3425, 0.5144], ["O", 0.1049, 0.613, 0.4396], ["O", 0.6028, 0.7802, 0.542], ["O", 0.9773, 0.5686, 0.6932], ["O", 0.5537, 0.4441, 0.8961], ["Al", 0.3604, 0.2868, 0.8186], ["O", 0.1626, 0.7025, 0.8911], ["O", 0.1538, 0.8168, 0.8131], ["O", 0.1339, 0.1288, 0.4516], ["O", 0.3549, 0.4496, 0.8347], ["O", 0.9031, 0.9928, 0.9607], ["O", 0.2847, 0.2717, 0.7093], ["O", 0.1885, 0.122, 0.6306], ["O", 0.9863, 0.7422, 0.9554], ["O", 0.71, 0.0863, 0.6817], ["O", 0.935, 0.492, 0.8207], ["O", 0.595, 0.8821, 0.6548], ["Al", 0.906, 0.8913, 0.8529], ["O", 0.8204, 0.2996, 0.6821], ["O", 0.316, 0.8355, 0.7517], ["O", 0.627, 0.6255, 0.4571], ["O", 0.8418, 0.1979, 0.7747], ["O", 0.3162, 0.9106, 0.8737], ["O", 0.7379, 0.8039, 0.9373], ["O", 0.3206, 0.6226, 0.7617], ["O", 0.6267, 0.1692, 0.8098], ["Al", 0.9172, 0.6467, 0.8112], ["O", 0.965, 0.9636, 0.475], ["Ti", 0.0383, 0.0529, 0.6184], ["O", 0.662, 0.0378, 0.953], ["O", 0.3183, 0.5096, 0.5584], ["Al", 0.9193, 0.058, 0.7743], ["Al", 0.0268, 0.5564, 0.6401], ["Ti", 0.5655, 0.0296, 0.6874], ["O", 0.513, 0.9621, 0.485], ["O", 0.3903, 0.1269, 0.8052], ["O", 0.4251, 0.3598, 0.7699], ["O", 0.0755, 0.3444, 0.8616], ["O", 0.5564, 0.7568, 0.7203], ["O", 0.743, 0.0044, 0.5301], ["Ti", 0.4611, 0.3104, 0.7137], ["O", 0.7388, 0.5333, 0.9407], ["Ti", 0.4555, 0.7489, 0.7632], ["O", 0.3567, 0.3954, 0.9856], ["O", 0.6907, 0.4188, 0.8221], ["O", 0.161, 0.5741, 0.8191]]}, "structure_after_r2scan": {"lattice_angstrom": [[11.106, 0.0, 0.0], [0.0, 11.106, 0.0], [0.0, 0.0, 31.847]], "sites_fractional": [["Si", 0.0307, 0.0321, 0.4376], ["Ge", 0.2254, 0.2533, 0.4365], ["Si", 0.0062, 0.505, 0.4358], ["Ge", 0.2282, 0.7068, 0.4377], ["Si", 0.5361, 0.0207, 0.4404], ["Ge", 0.7282, 0.2476, 0.4329], ["Si", 0.5268, 0.5219, 0.4374], ["Ge", 0.7386, 0.7419, 0.4294], ["Si", 0.1132, 0.3755, 0.39], ["Ge", 0.3818, 0.1286, 0.4004], ["Si", 0.1253, 0.876, 0.3981], ["Ge", 0.3828, 0.6223, 0.3924], ["Si", 0.6163, 0.381, 0.3907], ["Ge", 0.8846, 0.132, 0.3944], ["Si", 0.6179, 0.8819, 0.3912], ["Ge", 0.8757, 0.6171, 0.3911], ["Si", 0.9998, 0.25, 0.347], ["Ge", 0.2516, 0.001, 0.3527], ["Si", 0.0041, 0.7511, 0.3508], ["Ge", 0.2481, 0.4984, 0.3487], ["Si", 0.4971, 0.2486, 0.3499], ["Ge", 0.752, 0.0039, 0.3496], ["Si", 0.5014, 0.7515, 0.3483], ["Ge", 0.7452, 0.4988, 0.3472], ["Si", 0.1223, 0.125, 0.3051], ["Ge", 0.3778, 0.375, 0.3051], ["Si", 0.1223, 0.625, 0.3051], ["Ge", 0.3778, 0.875, 0.3051], ["Si", 0.6223, 0.125, 0.3051], ["Ge", 0.8778, 0.375, 0.3051], ["Si", 0.6223, 0.625, 0.3051], ["Ge", 0.8778, 0.875, 0.3051], ["Si", 0.0027, 0.0, 0.2616], ["Ge", 0.2472, 0.25, 0.2616], ["Si", 0.0027, 0.5, 0.2616], ["Ge", 0.2472, 0.75, 0.2616], ["Si", 0.5027, 0.0, 0.2616], ["Ge", 0.7472, 0.25, 0.2616], ["Si", 0.5027, 0.5, 0.2616], ["Ge", 0.7472, 0.75, 0.2616], ["Si", 0.1223, 0.375, 0.218], ["Ge", 0.3778, 0.125, 0.218], ["Si", 0.1223, 0.875, 0.218], ["Ge", 0.3778, 0.625, 0.218], ["Si", 0.6223, 0.375, 0.218], ["Ge", 0.8778, 0.125, 0.218], ["Si", 0.6223, 0.875, 0.218], ["Ge", 0.8778, 0.625, 0.218], ["Si", 0.0027, 0.25, 0.1744], ["Ge", 0.2472, 0.0, 0.1744], ["Si", 0.0027, 0.75, 0.1744], ["Ge", 0.2472, 0.5, 0.1744], ["Si", 0.5027, 0.25, 0.1744], ["Ge", 0.7472, 0.0, 0.1744], ["Si", 0.5027, 0.75, 0.1744], ["Ge", 0.7472, 0.5, 0.1744], ["Si", 0.1223, 0.125, 0.1308], ["Ge", 0.3778, 0.375, 0.1308], ["Si", 0.1223, 0.625, 0.1308], ["Ge", 0.3778, 0.875, 0.1308], ["Si", 0.6223, 0.125, 0.1308], ["Ge", 0.8778, 0.375, 0.1308], ["Si", 0.6223, 0.625, 0.1308], ["Ge", 0.8778, 0.875, 0.1308], ["Si", 0.0047, 0.9971, 0.0843], ["Ge", 0.2484, 0.2419, 0.0868], ["Si", 0.0001, 0.4987, 0.0879], ["Ge", 0.2435, 0.7531, 0.0891], ["Si", 0.5076, 0.001, 0.0844], ["Ge", 0.7428, 0.2526, 0.0863], ["Si", 0.5076, 0.5008, 0.0883], ["Ge", 0.75, 0.7461, 0.085], ["Si", 0.1162, 0.3672, 0.0463], ["Ge", 0.3803, 0.1264, 0.0394], ["Si", 0.1338, 0.8732, 0.0398], ["Ge", 0.3836, 0.6325, 0.0501], ["Si", 0.6202, 0.3813, 0.0407], ["Ge", 0.8745, 0.1292, 0.0428], ["Si", 0.6279, 0.8706, 0.0396], ["Ge", 0.8858, 0.6221, 0.0405], ["Si", 0.9774, 0.2715, 0.0005], ["Ge", 0.2819, 0.9788, 0.9905], ["Si", 0.0486, 0.7094, 0.0012], ["Ge", 0.2518, 0.5005, 0.0133], ["Si", 0.4643, 0.2921, 0.001], ["Ge", 0.7613, 0.9986, 0.9942], ["Si", 0.4785, 0.7609, 0.0013], ["Ge", 0.7697, 0.4822, 0.9944], ["O", 0.3857, 0.2437, 0.8759], ["O", 0.4923, 0.8505, 0.8065], ["O", 0.9176, 0.7223, 0.8592], ["O", 0.8806, 0.3663, 0.9787], ["Al", 0.2902, 0.604, 0.5984], ["O", 0.196, 0.1038, 0.875], ["O", 0.7755, 0.6431, 0.7828], ["Al", 0.8604, 0.3155, 0.6268], ["O", 0.0517, 0.1126, 0.7895], ["O", 0.5092, 0.4215, 0.686], ["O", 0.1901, 0.0624, 0.7222], ["O", 0.5262, 0.5926, 0.7886], ["Al", 0.5959, 0.9311, 0.5304], ["O", 0.0309, 0.9205, 0.8833], ["O", 0.4601, 0.1632, 0.6774], ["Al", 0.3969, 0.5021, 0.7882], ["Al", 0.2341, 0.9108, 0.715], ["Ti", 0.3176, 0.4925, 0.5025], ["O", 0.5378, 0.6662, 0.9685], ["O", 0.8063, 0.3363, 0.8936], ["O", 0.9982, 0.0088, 0.5654], ["Ti", 0.2866, 0.1173, 0.6746], ["Ti", 0.2701, 0.5704, 0.8686], ["O", 0.8463, 0.3726, 0.5744], ["O", 0.7374, 0.5552, 0.5387], ["O", 0.6662, 0.6764, 0.623], ["Ti", 0.7006, 0.274, 0.7868], ["O", 0.9566, 0.4461, 0.4791], ["Ti", 0.0743, 0.4304, 0.8109], ["Ti", 0.5116, 0.0345, 0.8024], ["O", 0.287, 0.6481, 0.4867], ["Al", 0.8548, 0.6169, 0.7306], ["O", 0.5343, 0.0122, 0.7443], ["Ti", 0.9545, 0.3269, 0.9092], ["O", 0.9639, 0.1542, 0.8837], ["O", 0.0067, 0.2149, 0.7102], ["O", 0.7716, 0.9534, 0.8751], ["Ti", 0.0186, 0.042, 0.9301], ["O", 0.6222, 0.2942, 0.7349], ["O", 0.3991, 0.7125, 0.6049], ["O", 0.8227, 0.4415, 0.7384], ["Al", 0.9591, 0.8701, 0.6995], ["Ti", 0.1365, 0.2131, 0.7465], ["Ti", 0.8901, 0.0423, 0.5236], ["Al", 0.1638, 0.8425, 0.8675], ["Ti", 0.6844, 0.4173, 0.6936], ["Al", 0.6656, 0.5684, 0.8125], ["O", 0.8922, 0.9195, 0.802], ["O", 0.5086, 0.263, 0.9539], ["O", 0.5505, 0.7914, 0.8949], ["O", 0.8327, 0.768, 0.7015], ["Al", 0.6965, 0.4457, 0.8839], ["O", 0.9046, 0.0081, 0.7204], ["Ti", 0.7673, 0.5475, 0.595], ["Ti", 0.1607, 0.7158, 0.7705], ["O", 0.2437, 0.3593, 0.4791], ["Al", 0.8524, 0.1337, 0.689], ["O", 0.9929, 0.3875, 0.6466], ["O", 0.7801, 0.7711, 0.4814], ["O", 0.1663, 0.5903, 0.6282], ["O", 0.7249, 0.4265, 0.6357], ["O", 0.6923, 0.6009, 0.8667], ["O", 0.7313, 0.3298, 0.4816], ["O", 0.2986, 0.4834, 0.9149], ["O", 0.7036, 0.5822, 0.7007], ["Ti", 0.9547, 0.386, 0.7083], ["Ti", 0.3613, 0.0707, 0.8892], ["O", 0.1017, 0.8222, 0.72], ["O", 0.9951, 0.6632, 0.7657], ["O", 0.1478, 0.9897, 0.957], ["O", 0.9106, 0.2039, 0.5151], ["O", 0.5142, 0.9435, 0.5782], ["Ti", 0.9994, 0.6541, 0.9079], ["O", 0.9935, 0.4973, 0.9145], ["Ti", 0.6737, 0.7378, 0.6795], ["O", 0.9096, 0.602, 0.6078], ["O", 0.5123, 0.9993, 0.8682], ["O", 0.3784, 0.8487, 0.9803], ["Ti", 0.6452, 0.6761, 0.9237], ["O", 0.028, 0.218, 0.9552], ["Al", 0.4386, 0.827, 0.8591], ["O", 0.3732, 0.6808, 0.8532], ["O", 0.9015, 0.153, 0.633], ["O", 0.1948, 0.2734, 0.8037], ["Ti", 0.0872, 0.1735, 0.8445], ["Ti", 0.6478, 0.9344, 0.9074], ["Al", 0.6848, 0.674, 0.5089], ["O", 0.4691, 0.4679, 0.4801], ["O", 0.0009, 0.9209, 0.6494], ["O", 0.3416, 0.9605, 0.6775], ["O", 0.6373, 0.123, 0.4482], ["O", 0.1508, 0.6087, 0.9879], ["O", 0.3618, 0.0582, 0.9427], ["Ti", 0.4196, 0.3638, 0.9173], ["Ti", 0.5359, 0.7985, 0.5999], ["O", 0.0707, 0.3869, 0.7526], ["Ti", 0.8578, 0.3567, 0.5155], ["O", 0.0963, 0.6164, 0.4436], ["O", 0.6033, 0.7699, 0.542], ["O", 0.9687, 0.5588, 0.6938], ["O", 0.5439, 0.4372, 0.8973], ["Al", 0.3507, 0.2795, 0.8205], ["O", 0.1534, 0.6956, 0.8916], ["O", 0.1461, 0.8095, 0.8137], ["O", 0.1293, 0.1304, 0.4539], ["O", 0.3425, 0.4425, 0.8353], ["O", 0.8965, 0.989, 0.961], ["O", 0.2773, 0.2625, 0.7111], ["O", 0.1789, 0.117, 0.6323], ["O", 0.983, 0.7379, 0.956], ["O", 0.6997, 0.0763, 0.6835], ["O", 0.9289, 0.4853, 0.8219], ["O", 0.5888, 0.8701, 0.6548], ["Al", 0.8979, 0.8852, 0.8538], ["O", 0.811, 0.2909, 0.6838], ["O", 0.3069, 0.826, 0.7522], ["O", 0.6244, 0.6251, 0.4557], ["O", 0.8297, 0.1859, 0.7752], ["O", 0.3062, 0.9033, 0.8748], ["O", 0.7323, 0.7991, 0.9379], ["O", 0.3134, 0.614, 0.762], ["O", 0.6156, 0.1593, 0.8118], ["Al", 0.9109, 0.6398, 0.8118], ["O", 0.9546, 0.9756, 0.4761], ["Ti", 0.0289, 0.0495, 0.6185], ["O", 0.6547, 0.0309, 0.9538], ["O", 0.3157, 0.5025, 0.5587], ["Al", 0.9108, 0.0482, 0.7743], ["Al", 0.0235, 0.5456, 0.6412], ["Ti", 0.5547, 0.0186, 0.6882], ["O", 0.5121, 0.9555, 0.4846], ["O", 0.3788, 0.1189, 0.8067], ["O", 0.4187, 0.35, 0.7719], ["O", 0.0685, 0.3378, 0.8625], ["O", 0.5495, 0.7511, 0.7208], ["O", 0.7377, 0.0008, 0.5329], ["Ti", 0.4542, 0.3003, 0.7156], ["O", 0.7322, 0.528, 0.9417], ["Ti", 0.4488, 0.7407, 0.7634], ["O", 0.3572, 0.3915, 0.9859], ["O", 0.6816, 0.4098, 0.823], ["O", 0.1529, 0.5691, 0.8197]]}, "definitions": "The barrier for holes is the channel's valence edge less the insulator's, and that for electrons is the insulator's conduction edge less the channel's. By our own rule, the glass's valence edge passes over one filled level for every 20 anions, which in oxides usually puts it 0.2 to 0.7 eV under the highest, and with nitrogen can put it further. Its conduction edge passes over up to as many empty levels that are spread over fewer than ten atoms.", "run_times": ["r²SCAN and HSE06 on the channel's crystal in our DFT code (8 atoms): 40 s on 16 vCPUs (AMD EPYC).", "melt, quench and vibrations of the glass with PET-MAD, 6 runs (112 atoms): 2,667 to 2,996 s each on 4 vCPUs (AMD EPYC).", "r²SCAN relaxation of the glass in our DFT code, 6 runs (112 atoms): 187 to 575 s each on 16 vCPUs (AMD EPYC, Intel Xeon).", "levels of the glass in our DFT code, once with HSE06 and twice with dielectric-dependent PBE0, 6 runs (112 atoms): 313 to 1,207 s each on 16 vCPUs (AMD EPYC, Intel Xeon).", "melt and quench of the insulator on the channel with PET-MAD, 10 runs (230 atoms): 1,176 to 1,997 s each on 16 vCPUs (AMD EPYC).", "r²SCAN relaxation of the stack in our DFT code, 10 runs (230 atoms): 217 to 369 s each on 16 vCPUs (AMD EPYC, Intel Xeon)."]}